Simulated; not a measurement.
{"material": "amorphous La₄₀Si₃₄B₂₆ oxynitride with 39% N", "family": "silicate glasses and oxynitrides", "design": {"base": "B", "second": "Si", "second_percent": 34, "third": "La", "third_percent": 40, "fourth": null, "fourth_percent": 0, "nitrogen": 39}, "nominal_atomic_percent": {"B": 10.84, "La": 16.68, "N": 22.73, "O": 35.56, "Si": 14.18}, "method": "One cell of this glass, which learned potentials quenched from the melt and DFT then relaxed. One cell's values scatter about the glass's. Springs kept the hot anions from pairing. So fast a quench leaves more disorder than a real glass has, and the composition may really crystallise or unmix. VASP then calculated the cells in r²SCAN+rVV10 at one k-point, without spin. A cell counts as relaxed if no force is over 0.15 eV/Å. A learned potential proposes how the ions follow a strain or a field, and directions in which it slides are pinned. That can leave one cell's modulus a fifth too high. The moduli are Voigt's averages, an upper bound. Neighbours are counted within 1.32 times the cation's usual distance to its three nearest anions, and their means are over the cations. The mean bond length averages each kind of bond's median. The formation energy is from the elements' crystals and molecules, whose runs had their own cutoff and k-meshes, with no correction. The electrons' responses are plain r²SCAN's. The spectrum is of independent electrons on a finer mesh, with the empty bands raised by HSE06's shift. Tauc's line is fitted where α is 30,000 to 200,000 per cm, and no gap is given where it ends well below the cells' lowest transitions. The index is at 633 nm, from ε∞ in a finite field, with that spectrum's dispersion.", "check_against_measurements": {"summary": "Against measurements on dense films and bulk glasses of oxides and oxynitrides, this method's mean error, and its root-mean-square error in a change, were: density 1% low and 5% (45 cases); Young's modulus 18% low and 21% (29 cases); index 1% high and 3% (34 cases); dielectric constant κ 3% low and 37% (76 cases); Tauc gap 13% low and 23% (31 cases, and 1 with no value). Over amorphous materials of all sorts, they were 1% high and 2% for 50 bond lengths, and 1% high and 13% for 53 coordination numbers. No formation energy or thermal conductivity was compared.", "properties": {"density": {"bar": "met", "least_change_taken_as_resolved": "12%"}, "Young's modulus": {"bar": "missed, with an error in a change of 21% (23% among films), against a bar of 11% and 64% for predicting no change", "least_change_taken_as_resolved": "26%"}, "refractive index": {"bar": "missed, with an error in a change of 4.1% among films, against a bar of 3.5% and 19% for predicting no change", "least_change_taken_as_resolved": "7%"}, "dielectric constant κ": {"bar": "missed, with an error in a change of 37% (45% among films), against a bar of 15% and 90% for predicting no change", "least_change_taken_as_resolved": "57%"}, "Tauc gap": {"bar": "missed, with an error in a change of 23%, against a bar of 9% and 39% for predicting no change", "least_change_taken_as_resolved": "26%"}, "mean bond length": {"bar": "missed, with an error in a change of 2.7% among films, against a bar of 2% and 22% for predicting no change", "least_change_taken_as_resolved": "4%"}, "mean coordination number": {"bar": "missed, with an error in a change of 13% (15% among films), against a bar of 10% and 69% for predicting no change", "least_change_taken_as_resolved": "17%"}}}, "atoms_in_the_cell": {"B": 12, "La": 17, "N": 23, "O": 37, "Si": 14}, "density_g_per_cm3": 4.459, "mean_coordination": 4.721, "mean_bond_length_angstrom": 2.115, "formation_energy_ev_per_atom": -2.464, "static_dielectric_constant": 15.996, "refractive_index": 1.976, "tauc_gap_ev": 4.046, "electronic_dielectric_constant": 3.778, "hse06_gap_between_levels_at_gamma_ev": 3.629, "failures": ["It gave no elastic constants. They came out unstable, which this method's noise can cause."], "structure_from_the_learned_potential": {"cubic_cell_side_angstrom": 11.245, "positions_angstrom": {"B": [[0.492, 11.072, 7.403], [3.939, 9.964, 4.844], [9.239, 6.939, 9.58], [5.362, 2.49, 8.856], [9.575, 6.496, 0.799], [2.106, 1.11, 2.966], [5.648, 3.89, 5.314], [5.648, 8.919, 1.312], [11.192, 8.795, 5.639], [2.48, 6.904, 9.434], [3.565, 5.969, 1.765], [4.238, 1.392, 1.634]], "La": [[2.822, 1.67, 6.491], [1.314, 7.848, 3.348], [8.741, 9.088, 2.817], [6.974, 5.635, 2.577], [2.469, 1.364, 10.022], [5.876, 0.002, 10.061], [0.81, 5.379, 11.114], [1.388, 5.515, 6.601], [10.499, 0.705, 4.701], [6.37, 1.074, 3.925], [8.672, 3.434, 10.346], [7.314, 9.845, 6.692], [9.83, 11.009, 9.466], [5.271, 3.658, 0.225], [3.056, 3.65, 3.45], [5.833, 6.498, 8.462], [3.23, 9.265, 7.846]], "N": [[9.733, 6.932, 8.177], [6.3, 8.492, 2.473], [1.069, 1.196, 1.87], [4.564, 1.421, 8.445], [10.212, 10.6, 1.473], [0.537, 8.145, 6.658], [1.844, 9.748, 1.236], [2.344, 3.732, 7.733], [1.893, 1.722, 4.191], [1.634, 0.056, 7.974], [10.826, 9.284, 4.457], [3.431, 0.514, 2.531], [4.403, 1.375, 0.256], [1.204, 6.643, 8.814], [5.405, 9.977, 4.802], [4.303, 9.38, 1.148], [3.108, 9.299, 3.811], [4.632, 5.283, 2.021], [2.812, 7.914, 10.301], [8.376, 7.19, 1.188], [6.892, 3.72, 4.633], [9.841, 6.178, 10.634], [10.582, 6.13, 1.805]], "O": [[0.259, 2.176, 6.375], [5.265, 7.112, 4.474], [9.762, 2.121, 8.501], [10.999, 3.177, 0.249], [3.053, 5.644, 4.702], [7.523, 8.342, 4.764], [0.323, 5.782, 4.321], [0.357, 3.754, 2.705], [9.234, 4.561, 3.697], [3.741, 7.044, 6.745], [5.336, 5.079, 6.038], [7.953, 4.972, 8.494], [8.599, 5.489, 6.011], [6.532, 2.409, 9.63], [0.581, 0.176, 10.714], [10.977, 9.022, 9.223], [8.206, 0.194, 4.996], [4.863, 2.444, 2.383], [8.104, 7.732, 9.748], [6.438, 8.914, 0.11], [6.221, 6.326, 10.824], [3.517, 5.92, 9.176], [4.918, 3.906, 8.872], [3.446, 10.382, 10.022], [10.539, 10.895, 6.933], [5.585, 8.756, 8.005], [7.727, 0.1, 2.207], [9.726, 1.905, 2.272], [10.45, 4.435, 7.499], [3.346, 10.557, 5.92], [7.705, 10.793, 8.665], [7.411, 4.064, 1.005], [4.634, 2.972, 5.161], [9.16, 2.888, 5.882], [8.653, 1.12, 11.174], [2.788, 3.842, 10.477], [2.345, 6.366, 1.648]], "Si": [[3.052, 9.277, 11.174], [4.328, 6.274, 5.48], [9.147, 5.485, 7.548], [0.013, 7.783, 8.274], [7.274, 7.504, 11.16], [8.439, 4.135, 5.099], [3.249, 10.078, 2.318], [11.174, 2.499, 1.707], [10.7, 5.116, 3.147], [3.28, 4.279, 8.957], [10.269, 2.811, 7.155], [0.581, 10.952, 1.007], [9.04, 0.613, 1.41], [6.015, 8.542, 4.117]]}}, "structure_relaxed_by_dft": {"cubic_cell_side_angstrom": 11.225, "positions_angstrom": {"B": [[0.495, 11.06, 7.373], [3.934, 9.969, 4.817], [9.245, 6.92, 9.57], [5.377, 2.455, 8.816], [9.569, 6.488, 0.806], [2.129, 1.109, 2.981], [5.632, 3.917, 5.323], [5.64, 8.891, 1.308], [11.146, 8.789, 5.632], [2.488, 6.873, 9.398], [3.586, 5.979, 1.746], [4.223, 1.364, 1.629]], "La": [[2.85, 1.671, 6.467], [1.332, 7.77, 3.411], [8.758, 9.035, 2.815], [6.963, 5.645, 2.572], [2.471, 1.332, 10.007], [5.904, 11.198, 10.051], [0.834, 5.389, 11.103], [1.364, 5.465, 6.616], [10.469, 0.696, 4.662], [6.339, 1.1, 3.916], [8.66, 3.426, 10.322], [7.321, 9.861, 6.665], [9.834, 10.99, 9.437], [5.249, 3.645, 0.21], [3.049, 3.709, 3.453], [5.809, 6.509, 8.455], [3.22, 9.283, 7.82]], "N": [[9.72, 6.923, 8.158], [6.285, 8.429, 2.46], [1.039, 1.162, 1.923], [4.592, 1.373, 8.403], [10.17, 10.577, 1.471], [0.555, 8.135, 6.629], [1.829, 9.703, 1.234], [2.306, 3.69, 7.744], [1.974, 1.799, 4.169], [1.629, 0.073, 7.956], [10.783, 9.266, 4.439], [3.428, 0.471, 2.513], [4.417, 1.349, 0.251], [1.207, 6.624, 8.788], [5.4, 9.995, 4.76], [4.289, 9.324, 1.148], [3.09, 9.276, 3.822], [4.644, 5.274, 2.013], [2.823, 7.825, 10.32], [8.366, 7.185, 1.178], [6.857, 3.769, 4.607], [9.838, 6.142, 10.623], [10.573, 6.171, 1.834]], "O": [[0.233, 2.178, 6.325], [5.242, 7.132, 4.494], [9.739, 2.099, 8.487], [11.023, 3.15, 0.218], [3.015, 5.712, 4.717], [7.515, 8.336, 4.751], [0.31, 5.739, 4.349], [0.349, 3.758, 2.669], [9.213, 4.543, 3.675], [3.729, 7.08, 6.778], [5.305, 5.105, 6.061], [7.916, 4.986, 8.485], [8.597, 5.505, 5.985], [6.542, 2.397, 9.603], [0.58, 0.185, 10.717], [10.98, 8.999, 9.209], [8.21, 0.218, 4.968], [4.814, 2.442, 2.377], [8.123, 7.739, 9.741], [6.451, 8.934, 0.111], [6.191, 6.349, 10.795], [3.512, 5.879, 9.122], [4.902, 3.864, 8.855], [3.418, 10.319, 10.006], [10.519, 10.864, 6.911], [5.6, 8.765, 7.997], [7.675, 0.094, 2.201], [9.683, 1.912, 2.227], [10.407, 4.414, 7.511], [3.344, 10.568, 5.896], [7.713, 10.765, 8.646], [7.38, 4.069, 0.979], [4.641, 2.974, 5.193], [9.103, 2.893, 5.878], [8.6, 1.089, 11.133], [2.794, 3.826, 10.486], [2.347, 6.335, 1.674]], "Si": [[3.033, 9.213, 11.16], [4.302, 6.309, 5.504], [9.117, 5.488, 7.532], [0.022, 7.765, 8.244], [7.27, 7.508, 11.134], [8.408, 4.146, 5.079], [3.231, 10.019, 2.313], [11.157, 2.484, 1.692], [10.677, 5.112, 3.136], [3.271, 4.244, 8.946], [10.226, 2.796, 7.133], [0.567, 10.912, 1.029], [8.992, 0.599, 1.398], [6.003, 8.544, 4.101]]}}, "run_times": ["melt and quench on the learned potential PET-MAD-S 1.6 (with VASP's single points, to correct its pressure), 6 runs (96 to 103 atoms): 4,363 to 9,505 s each on 4 vCPUs (AMD EPYC, Intel Xeon).", "r²SCAN+rVV10 relaxation in VASP, 6 runs (96 to 103 atoms): 342 to 4,181 s each on 16 vCPUs (AMD EPYC, Intel Xeon).", "r²SCAN response to a field in VASP, 4 runs (96 to 103 atoms): 1,215 to 2,589 s each on 16 vCPUs (AMD EPYC, Intel Xeon).", "r²SCAN+rVV10 force constants in VASP, 4 runs (96 to 103 atoms): 851 to 1,412 s each on 16 vCPUs (AMD EPYC).", "r²SCAN+rVV10 elastic constants in VASP, 5 runs (96 to 101 atoms): 1,170 to 1,934 s each on 16 vCPUs (AMD EPYC).", "HSE06 levels in VASP, 4 runs (96 to 103 atoms): 173 to 331 s each on 16 vCPUs (AMD EPYC).", "r²SCAN optical spectrum in VASP, 4 runs (96 to 103 atoms): 774 to 1,358 s each on 16 vCPUs (AMD EPYC).", "r²SCAN+rVV10 elastic constants in VASP, with no result: 1,591 s on 16 vCPUs (AMD EPYC).", "a step, with no result: 3,695 s on 16 vCPUs (AMD EPYC)."]}